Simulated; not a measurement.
{"formula": "Ba2Rh3IrSn4", "space_group": "P-4m2", "property": "electric field gradients and quadrupole couplings", "method": {"name": "r²SCAN", "program": "dft", "known_error": "These runs use's own PAW data, which differ from the ground state's."}, "notes": ["The gradients are for atoms at rest. Vzz is the tensor's principal value of largest size. A coupling is the size of eQVzz/h, for the isotope's tabulated quadrupole moment Q (Stone, IAEA, INDC(NDS)-0833, 2021). A site's number counts its element's sites in the structure's order.", "Spin–orbit coupling is left out, which can move the gradients at and beside Ir and Sn. In our tests it moved some heavy elements' by next to nothing, and Bi's in Bi₂Se₃ by over half."], "caution": "Some of these results are doubtful; see the notes after them.", "values": {"sites": {"Ba": {"Vzz_1e21_V_per_m2": -1.39, "asymmetry": 0.69, "isotope": "137Ba", "quadrupole_coupling_size_MHz": 7.96, "highest_NQR_line_MHz": 4.28}, "Rh1": {"Vzz_1e21_V_per_m2": 0.5, "asymmetry": 0.0}, "Rh2": {"Vzz_1e21_V_per_m2": -4.07, "asymmetry": 0.04}, "Ir": {"Vzz_1e21_V_per_m2": 6.3, "asymmetry": 0.0, "Vzz_axis": "along c", "isotope": "191Ir", "quadrupole_coupling_size_MHz": 124, "highest_NQR_line_MHz": 62.2}, "Sn1": {"Vzz_1e21_V_per_m2": -11.3, "asymmetry": 0.0}, "Sn2": {"Vzz_1e21_V_per_m2": -10.5, "asymmetry": 0.0}, "Sn3": {"Vzz_1e21_V_per_m2": -6.86, "asymmetry": 0.6}}}, "structure": {"cell": {"a": 4.604, "c": 10.995}, "sites": [["Ba", "2g", 0, 0.5, 0.2458], ["Rh", "1a", 0, 0, 0], ["Rh", "2g", 0, 0.5, 0.6268], ["Ir", "1b", 0.5, 0.5, 0], ["Sn", "1c", 0.5, 0.5, 0.5], ["Sn", "1d", 0, 0, 0.5], ["Sn", "2g", 0, 0.5, 0.8776]], "relaxed_in": "r²SCAN", "starting_structure": "a calculated one from the Alexandria database"}, "ground_state": {"method": "r²SCAN", "program": "dft", "energy_above_hull_meV_per_atom": 23, "magnetic_order": "none"}, "notes_on_the_results": {"notes": ["By Löwdin's projections in the DFT code, Ir's d orbitals hold 8.18 electrons, and dxy + dx²−y² − (dxz + dyz)/2 − dz² is −0.21, with z along the axis of Vzz. These counts move charge from anions to cations, so they compare only between sites with like neighbours, and to about 0.03 electron. A positive imbalance makes Vzz more positive, but uneven p orbitals, which aren't counted, often outweigh it.", "The gradient at Ir is less sure than the known error says.", "At Ba, Rh1, Rh2, Sn1, Sn2 and Sn3, a coarser mesh of k-points may change the gradient by up to a quarter, or by 0.04 × 10²¹ V/m² where it is small."]}, "run_times": {"this_property": ["r²SCAN single point with electric field gradients (10 atoms, 1,620 k-points): 2.5 min on 4 vCPUs (Intel Xeon).", "r²SCAN single point with electric field gradients on a coarser k-mesh as a check (10 atoms, 784 k-points): 37 s on 4 vCPUs (Intel Xeon).", "r²SCAN single point (10 atoms, 384 k-points): 55 s on 4 vCPUs (AMD EPYC).", "Together these used 16 vCPU-minutes."]}}